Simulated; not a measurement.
{"formula": "PbS", "space_group": "Fm-3m", "property": "barrier to an ion's migration", "of": {"ion": "S", "charge": -2, "mechanism": "vacancy", "path": "the easiest"}, "method": {"name": "r²SCAN+rVV10 in a supercell, on paths from nudged elastic bands in the learned potential PET-MAD", "program": "The DFT code, with UPET 0.3.1 and ASE 3.30 for the paths", "known_error": "For doubly charged ions in crystals without moments we have compared only four barriers with measurements, which plain r²SCAN missed by 0.1 to 0.3 eV, three of them too low."}, "notes": ["The barrier is the least energy, above the lowest form of one isolated vacancy, at which the hops that were found join into an endless path. The energy to make the vacancy, its binding to other defects, and zero-point motion are left out.", "The supercell has 54 atoms and repeats every 12.6 Å, with the crystal's lattice held. The vacancy is made by removing S²⁻, against a uniform background charge, so no polaron goes with it.", "The potential's own values come from structures that the learned potential PET-MAD relaxed and DFT didn't. The potential was trained on r²SCAN, and has no notion of charge.", "Within one search, any second potential only recalculates the energies, with no atom moved, and its figures aren't given here.", "Fixed settings of the search for hops, unless a run says otherwise: BFGS relaxes the defect's forms to 0.015 eV/Å or for 150 steps, whichever comes first. A band starts with 5 to 9 images between its ends, and has springs of 1 eV/Å² and the improved tangent. FIRE moves it to 0.3 eV/Å or for 25 steps, and then, with its top image climbing and looser limits for the others, to 0.04 eV/Å or for 80 steps. A band that passes a resting place is split there. A top image that hasn't settled is then moved on its own, by BFGS. A hop is given up if its ends relax to other places, if over 0.12 eV/Å is left on its top image, or if an atom jumps over 2.2 Å between images. In a larger cell BFGS relaxes each form and saddle to 0.01 eV/Å or for 110 steps, with a saddle kept from moving along its band. Any band still running 120 minutes into the search is stopped, and so is any relaxation at 180 minutes.", "Fixed settings of DFT's correction of a hop: it takes up to 10 quasi-Newton steps, which start from the potential's force constants and move no atom over 0.2 Å. They end once the next is predicted to change the energy by under 0.02 eV, or 0.06 after the last that is allowed, and that change is added. A saddle whose first forces reach 0.15 eV/Å (rms) is also tested by a step off it.", "The values leave out spin–orbit coupling.", "The remaining notes are on the crystal's structure and ground state.", "The ground state's two gaps alone don't show whether spin–orbit coupling has inverted the bands.", "Without spin–orbit coupling, the gap in r²SCAN+rVV10 of a compound of Pb, Bi or Po can be far wider than the real one, as it is in PbTe and Bi₂Te₃.", "With spin–orbit coupling a gap in r²SCAN+rVV10 is usually too narrow, unless the bands are inverted, so it needn't be nearer the real one than the gap without."], "caution": "Some of these results are doubtful; see the notes after them.", "structure": {"cell": {"a": 5.941}, "sites": [["Pb", "4a", 0, 0, 0], ["S", "4b", 0.5, 0.5, 0.5]], "relaxed_in": "r²SCAN+rVV10", "starting_structure": "a measured one from the Crystallography Open Database"}, "values": {"barrier_eV": 1.56, "path_crosses_the_crystal": "in all three directions", "hops_calculated_in_DFT": [{"between": "two S sites", "length_Å": 4.2, "direction": "along ⟨110⟩", "saddle_above_the_lowest_form_eV": 1.56}], "neighbours_of_the_moving_ion": {"at_the_limiting_saddle": "2 Pb at 2.61 Å, 4 more Pb at 3.51 Å and 4 S at 3.71 Å", "nearest_other_atom_there": "Pb at 4.70 Å", "nearest_Pb_there_had_they_not_moved": "2.10 Å", "nearest_Pb_when_it_is_on_its_lattice_site": "6 at 2.97 Å"}, "by_the_learned_potential_alone": {"barrier_without_size_correction_eV": null, "energies_along_the_limiting_hop_without_size_correction_eV": [0.0, 0.17, 0.56, 1.0, 1.21, 1.04, 0.59, 0.18, 0.0], "limiting_hop_bows_by_Å": 0.0}}, "ground_state": {"method": "r²SCAN+rVV10", "program": "dft", "energy_above_hull_meV_per_atom": 0, "magnetic_order": "none"}, "notes_on_the_results": {"notes": ["The barrier isn't corrected for the strain between the defect and its periodic copies, which is often worth 0.1 eV. The potential's correction, from a cell of 324 atoms (21.8 Å), wasn't applied, since its energies, on structures that it relaxed and DFT didn't, shift there against each other by up to 0.32 eV, which is more than strain would explain, so the cell's size may matter more than usual. By a sum over point charges, the charge's interaction with its copies makes the barrier too high by about 0.8 eV divided by the static permittivity, which wasn't calculated.", "On the potential's vacancy and saddle, r²SCAN+rVV10 found forces of 0.05 eV/Å (rms). Relaxing them in r²SCAN+rVV10 moved atoms by up to 0.07 Å. That took 2 steps for the vacancy and 1 step for the saddle.", "The potential's own barrier has no value, since the top of a hop that may decide the barrier changes from 1.21 to 1.53 eV between supercells of 54 and 324 atoms. Taken as they stand, its energies give 1.21 eV in this supercell.", "The search follows a limited number of forms and hops, and can miss a lower path. Of 2 candidate hops, 1 was followed to a saddle."]}, "run_times": {"this_property": ["The learned potential PET-MAD, relaxations and nudged elastic bands for a vacancy's hops (53 atoms, at least 1 path, minima and saddles relaxed again with 323 atoms): 66 s on 16 vCPUs (AMD EPYC).", "The learned potential PET-MAD, finite-difference Hessian to precondition DFT's steps, 2 runs (53 atoms): 43 to 46 s each on 4 vCPUs (AMD EPYC).", "r²SCAN+rVV10 single point, 3 runs (53 atoms, 4 k-points, charged cell): 53 to 78 s each on 16 vCPUs (Intel Xeon), summing to 3.1 min.", "r²SCAN+rVV10 single point, 2 runs (53 atoms, 4 k-points, charged cell): 3.9 to 4.0 min each on 4 vCPUs (Intel Xeon).", "Together these used 1.8 vCPU-hours."]}}